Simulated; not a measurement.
{"formula": "EuSi(PO4)2", "space_group": "C2/m", "property": "refractive index and optical absorption", "method": {"name": "r²SCAN by independent particles, moved to HSE06's gap, without excitons, local fields, phonons or spin–orbit coupling", "program": "dft", "known_error": "We have no test on magnets, and in our tests on 54 other crystals with direct gaps over 1.2 eV, it missed the refractive index measured below the gap by 3% on average."}, "notes": ["The onsets share the error of HSE06's gap. In our tests on three rock-salt chalcogenides of divalent europium, HSE06's gap was 1 to 1.5 eV narrower than the measured one, and we have no test on its other compounds.", "The remaining notes are on the crystal's structure and ground state.", "r²SCAN can make the volume of a compound of divalent Eu 5% too small.", "r²SCAN puts europium's filled 4f states too high, so the real gap may be much wider than r²SCAN's.", "r²SCAN can choose the wrong magnetic order, or give one to a crystal that really has none."], "caution": "Some of these results are doubtful; see the notes after them.", "structure": {"cell": {"a": 7.776, "b": 4.972, "c": 7.269, "beta": 94.3}, "sites": [["Eu", "2a", 0, 0, 0], ["Si", "2c", 0, 0, 0.5], ["P", "4i", 0.3655, 0, 0.7017], ["O", "4i", 0.2199, 0, 0.5504], ["O", "4i", 0.314, 0, 0.8977], ["O", "8j", 0.0212, 0.2471, 0.324]], "relaxed_in": "r²SCAN", "starting_structure": "a calculated one from the Open Quantum Materials Database"}, "values": {"refractive_index_at_long_wavelengths": 1.64, "electronic_permittivity": 2.7, "refractive_index_at_589_nm": 1.66, "refractive_index_at_589_nm_by_polarisation": {"at 3° from a": 1.65, "along b": 1.65, "nearly perpendicular to the ab plane": 1.67}, "birefringence_at_long_wavelengths": 0.028, "birefringence_at_589_nm": 0.028, "abbe_number": 63, "onset_of_direct_absorption_at_1_per_μm_eV": 4.59, "onset_above_band_gap_eV": 0.8, "onset_of_direct_absorption_at_10_per_μm_eV": 4.88, "direct_absorption_at_589_nm_per_μm": 0, "efficiency_of_an_ideal_solar_cell_0.5_μm_thick_by_direct_absorption_percent": 0.0}, "ground_state": {"method": "r²SCAN", "program": "dft", "energy_above_hull_meV_per_atom": 32, "magnetic_order": "ferromagnetic", "kind_of_order_is_decided_in_this_method": false}, "notes_on_the_results": {"notes": ["Every transition is moved up by 2.38 eV, which makes the least direct gap 3.82 eV, as in HSE06. The band gap in HSE06 is 3.79 eV, and without phonons nothing is absorbed between the two.", "The transition across r²SCAN's least direct gap, at Γ, is forbidden or nearly so: its Kane energy 2|p|²/m is under 0.01 eV. No transition at that point up to 3.0 eV higher has a mean Kane energy of 1 eV.", "Direct absorption that is under 1 per μm, but can still matter in a thick piece, begins at the least direct gap of 3.82 eV.", "The polarisations' onsets lie close together: their spread, from where one reaches 1 per μm to where all do, is 0.08 eV.", "Up to 11 eV, the mean ε₂, smoothed by 0.1 eV, has peaks of 0.60 at 4.9 eV and 0.47 at 5.8 eV.", "The shift exceeds the gap that it corrects, so the strength of the absorption near the edge is uncertain. Where that absorption is strong, the index is uncertain too, even at long wavelengths. In a magnet one shift for all transitions is crude, and those within an ion's own shell, which colour many such crystals, are missing. r²SCAN misplaces the f levels of Eu, so the transitions from or to them are unreliable.", "The remaining notes are on the crystal's structure and ground state.", "Going by its formulas, the lowest mixture of competing phases holds more trivalent Eu than the crystal does. r²SCAN binds that ion too weakly, and so puts the crystal too low against that mixture.", "The magnetic order is undecided, since the lowest states are too close to rank with confidence.", "The gap depends on the order: in r²SCAN and on the same k-points, another state, with opposed spins and no net moment, has a gap that is 0.11 eV wider."]}, "run_times": {"this_property": ["HSE06 single point with band energies (12 atoms, 63 k-points, bands at 6 k-points, spin-polarised): 22 s on 16 vCPUs (Intel Xeon).", "r²SCAN single point with independent-particle optics (12 atoms, 324 k-points, 88 bands, k·p interpolation between the k-points, spin-polarised): 32 s on 16 vCPUs (Intel Xeon).", "r²SCAN single point with independent-particle optics (12 atoms, 324 k-points, 1 k-point for the optics, 28 empty bands, spin-polarised): 28 s on 16 vCPUs (Intel Xeon).", "Together these used 22 vCPU-minutes."]}}